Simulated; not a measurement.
{"formula": "KHfS2F", "space_group": "P2_1/m", "property": "point defect", "of": {"defect": "S vacancy", "site": ["S", "2e", 0.657, 0.25, 0.3662]}, "method": {"name": "HSE06 supercell at one k-point, with the atoms held where r²SCAN left them after a search in PBEsol, and corrected for its size", "program": "VASP 6.6.1, with our DFT code for the band gap and the permittivities, and pydefect 0.10.1 for the correction", "known_error": "Seven anion vacancies' levels were 0.5 eV from measured ones on average."}, "notes": ["The remaining notes are on the crystal's structure and ground state.", "The gap in r²SCAN is typically 20 to 30% too narrow, by our tests."], "caution": "Some of these results are doubtful; see the notes after them.", "values": {"host_band_gap_eV": 2.75, "stable_charges": null, "transition_levels": [{"charges": "+2/+1", "above_valence_band_eV": null, "below_conduction_band_eV": null}, {"charges": "+1/0", "above_valence_band_eV": null, "below_conduction_band_eV": null}]}, "structure": {"cell": {"a": 7.565, "b": 3.702, "c": 8.61, "beta": 107.87}, "sites": [["K", "2e", 0.203, 0.25, 0.3039], ["Hf", "2e", 0.3259, 0.25, 0.8231], ["S", "2e", 0.657, 0.25, 0.3662], ["S", "2e", 0.6822, 0.25, 0.9657], ["F", "2e", 0.0506, 0.25, 0.7591]], "relaxed_in": "r²SCAN", "starting_structure": "a guess, made by putting other elements into another crystal's structure, and relaxing or resizing it with learned potentials"}, "ground_state": {"method": "r²SCAN", "program": "our DFT code", "energy_above_hull_meV_per_atom": 0, "magnetic_order": "none"}, "notes_on_the_results": {"notes": ["Charges from +2 to 0 were calculated, in a supercell of 50 atoms whose images lie 10.3 Å apart. There, at one mean-value k-point, away from Γ, VASP relaxed six defect structures with PBEsol, and then, with r²SCAN, the best at each charge that the defect held. A relaxation stops, often at its first step in the second functional, once it is predicted to gain under 4 meV more in the first or 8 meV in the second, and that gain is counted. One that runs out of steps may have up to 50 meV left. The size correction (after Kumagai and Oba) uses a static permittivity of 6 to 27 by axis. Of two sites it is on the one that is lowest at a charge of +2, by 0.41 eV in PBEsol. Its other charges were started only there, and on another site its levels may differ.", "VASP then ran HSE06 on two of the defect's structures and on the perfect cell, with the atoms held. Those are the states that were stable in r²SCAN or might become so, and the hybrid hasn't tested any other charge. The valence-band top is the perfect cell's highest level, moved by r²SCAN's step from its k-point to the true top, and the gap of 2.7 eV is HSE06's by our DFT code. These values leave out spin–orbit coupling, which hardly changes the ground state's gap.", "As the Fermi level rises through the gap, the defect's charge seems to go from +2 to +1, then 0. (+2/+1) isn't settled: at a charge of +1, no state was found that holds its electron, but with a calculated band mass of 0.74 free-electron masses that would be bound too tightly for a hydrogen-like model. (+1/0) isn't settled: at a charge of +1, no state was found that holds its electron, but with a calculated band mass of 0.74 free-electron masses that would be bound too tightly for a hydrogen-like model. It isn't known whether the defect can turn negative.", "Counting from the valence-band top, the study from r²SCAN's energies, in the same gap, has (+2/+1) not settled; (+1/0) not settled. Not all of that study's levels are settled.", "At a charge of +2, its 2 nearest Hf (at first 2.50 Å away) move about 0.4 Å outwards.", "In HSE06 some of the charge is in a band at a charge of +1, so that state is left out.", "These further numbers aren't settled. A state at a charge of +1 isn't counted, since some of the charge is in a band. If it is counted, then by HSE06's own states, at +2 and +1, (+2/+1) lies 0.39 eV below the conduction-band bottom. The energy of so spread an electron depends on the cell. At its one k-point, the perfect crystal's lowest empty level lies 0.20 eV above the conduction-band bottom, and the electron gains up to 0.11 eV by exchange with itself.", "The study in r²SCAN has these doubts, which the hybrid hasn't tested. With the Fermi level at the valence-band top, F on S's site and a distant vacancy of F together cost 0.6 eV less, so there this vacancy may turn into such a pair.", "HSE06 often makes so wide a gap too narrow, by a few tenths of an eV or, in the widest, by over 2 eV, so levels may lie further from one edge or both than is given, and one just inside the true gap may be missed."]}, "run_times": {"this_property": ["Our DFT code, r²SCAN single point (10 atoms, 36 k-points): 15 s on 4 vCPUs (Intel Xeon).", "Our DFT code, HSE06 single point with band energies (10 atoms, 48 k-points, bands at 2 k-points): 1.9 min on 16 vCPUs (Intel Xeon).", "Our DFT code, r²SCAN single point with band energies (10 atoms, 80 k-points, bands at 4 k-points): 20 s on 4 vCPUs (Intel Xeon).", "Our DFT code, r²SCAN DFPT Γ-point phonons, permittivity and Born charges with their ground state (10 atoms, 72 k-points, further k-points of its own for the field's response): 42 s on 16 vCPUs (AMD EPYC).", "pydefect, finite-size charge corrections, 7 runs: 2 to 3 s each on 4 vCPUs, summing to 16 s.", "Its runs, timed or not, include those on the perfect crystal, and the semilocal search for the defect's structures."]}}